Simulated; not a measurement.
{"formula": "MnAlCl5", "space_group": "C2/c", "property": "magnetic ground state among collinear orders", "method": {"name": "r²SCAN+U+rVV10 (U = 1.7 eV on Mn)", "program": "dft", "known_error": "On oxides and halides with a U in our tests, it told rightly whether a magnet has a net moment or is an antiferromagnet in 158 of 184, missed measured ordered moments by 0.3 μB on average, and gave an order to 10 of 11 that really have none. Its competing phases and elements may have used any of our builds. Put on one zero, their energies agreed within 0.13 meV per atom in nine of ten, but about one magnetic run in fifty ended in another state."}, "notes": ["The moments are spins alone, and a site's is that within a sphere whose radius is about 0.4 of its atom's shortest bond.", "In our tests on five chlorides and bromides, the gap in r²SCAN with a U was up to 1.5 eV too narrow."], "caution": "Some of these results are doubtful; see the notes after them.", "structure": {"cell": {"a": 9.653, "b": 9.188, "c": 9.296, "beta": 118.54}, "sites": [["Mn", "4a", 0, 0, 0], ["Al", "4e", 0, 0.4045, 0.25], ["Cl", "4e", 0, 0.924, 0.25], ["Cl", "8f", 0.0256, 0.2786, 0.4557], ["Cl", "8f", 0.1986, 0.4503, 0.8388]], "relaxed_in": "r²SCAN+U+rVV10 (U = 1.7 eV on Mn)", "starting_structure": "a calculated one from the Alexandria database"}, "values": {"magnetic_order": "antiferromagnetic", "kind_of_order_is_decided_in_this_method": true, "net_moment_μB_per_formula_unit": 0.0, "site_moments_μB": {"Mn": [4.43, -4.43]}, "list_of_orders": [{"order": "the ground state's order (spins opposed in all of the Mn–Mn pairs at 4.65 Å and half at 6.67 Å)", "energy_meV_per_magnetic_atom": -13.6}, {"order": "spins opposed in half of the Mn–Mn pairs at 4.65 Å and 3/4 at 6.67 Å", "energy_meV_per_magnetic_atom": -7.1}, {"order": "spins opposed in half of the Mn–Mn pairs at 4.65 Å and 1/4 at 6.67 Å", "energy_meV_per_magnetic_atom": -6.9}, {"order": "spins opposed in none of the Mn–Mn pairs at 4.65 Å and all at 6.67 Å", "energy_meV_per_magnetic_atom": -0.6}, {"order": "parallel spins", "energy_meV_per_magnetic_atom": 0}]}, "ground_state": {"method": "r²SCAN+U+rVV10", "program": "dft", "energy_above_hull_meV_per_atom": 60}, "notes_on_the_results": {"notes": ["By their coarse meshes of k-points, the list's energies can be several meV off.", "Spins are opposed in all of the Mn–Mn pairs at 4.65 Å and in half at 6.67 Å. The spins form alternating (001) layers, 4.1 Å apart. The pairs that Cl bridges at over 140° are Mn–Cl–Mn at 4.65 Å (147°), all opposed.", "This is the lowest state found from 11 collinear starts. The list's distances and energies, per Mn, are from rougher runs with fewer k-points, on the structure relaxed from parallel spins. With the full k-points, and relaxed only where that promised a gain, this state lies 13.6 meV per Mn below parallel spins. Relaxing this order promised next to no gain, so its structure is the one to which the parallel start relaxed."]}}